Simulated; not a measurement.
{"formula": "InVBr2F", "space_group": "P4/mmm", "property": "magnetocrystalline anisotropy and orbital moments", "method": {"name": "r²SCAN with spin–orbit coupling, in the projected form, by second variation", "program": "dft", "known_error": "On insulators with first-row d³ or high-spin d⁵ ions in our tests, it missed the measured anisotropy by up to 0.35 meV per magnetic atom. On eight of those in the DFT code, second variation missed by up to 0.13 meV, which was half of that crystal's measured value, and gave the wrong sign for one with a tiny anisotropy. r²SCAN has no unique form for spins that can tilt. On 60 random magnets with small cells, in the DFT code but with older PAW data and coarser k-meshes, the spin–orbit part in its multicollinear form, which we trust less, differed from the projected form's by a median of 21%, and had the other sign for 6. In the projected form, second variation came within 10% of self-consistent runs for 56 of the 58 of those that had both."}, "notes": ["Spin–orbit coupling is added to the collinear state by second variation. In r²SCAN the spin moments within atomic spheres are V ±2.18 μB. This calculation leaves out the U, so its moments and gap differ from the ground state's. Without spin–orbit coupling, and on a rough k-mesh, the gap is about 1.3 eV.", "The anisotropy is for 0 K, and includes the dipolar energy. We haven't tested the orbital moments against measurements.", "The remaining notes are on the crystal's structure and ground state.", "In our tests on five chlorides and bromides, the gap in r²SCAN with a U was up to 1.5 eV too narrow. We have tested no fluoride, whose gap may be several eV too narrow.", "r²SCAN+U can choose the wrong magnetic order, or give one to a crystal that really has none."], "caution": "Some of these results are doubtful; see the notes after them.", "structure": {"cell": {"a": 5.41, "c": 4.063}, "sites": [["In", "1a", 0, 0, 0], ["V", "1d", 0.5, 0.5, 0.5], ["Br", "2e", 0, 0.5, 0.5], ["F", "1c", 0.5, 0.5, 0]], "relaxed_in": "r²SCAN+U (U = 1 eV on V)", "starting_structure": "a calculated one from the Alexandria database"}, "values": {"anisotropy_constant_MJ_per_m3": -0.051, "anisotropy_energy_meV_per_magnetic_atom": -0.038, "easy_plane_at_right_angles_to": "c", "direction_is_clear_of_the_known_error": false, "orbital_moments_μB": {"spins along c": {"V": -0.014}, "spins along a": {"V": -0.023}}}, "ground_state": {"method": "r²SCAN+U", "program": "dft", "energy_above_hull_meV_per_atom": 96, "magnetic_order": "antiferromagnetic"}, "notes_on_the_results": {"notes": ["In the calculated order, spins are opposed in all of the V–V pairs at 4.06 Å and in all at 5.41 Å. The real crystal's pattern can be another.", "The spins come out lying in the plane at right angles to c. Along c they cost 0.0376 meV per magnetic atom more, so K = −0.051 MJ/m³. K is less than semilocal functionals usually miss by in an insulator, so which direction is easier isn't settled.", "In meV per magnetic atom, the energy along a less that along c is made of −0.0320 from spin–orbit coupling in second variation and −0.0055 from the dipolar fields between the atoms (without a sample's shape). Half the change in each element's spin–orbit energy is In −0.0059, V −0.0211, Br −0.0004, F −0.0040. That splits what two elements cause together equally between them, and would add up to the first part if second order were exact.", "Orbital moments are means over a site's atoms, projected on orthogonalised (Löwdin) atomic orbitals, in second variation, and positive where parallel to the atom's spin.", "The dipolar part is summed over the spin density of the run without spin–orbit coupling. It leaves out each atom's field on itself, taking an atom to be all the points that lie nearest to it. With touching spheres as the atoms, it would be −0.0167 meV per magnetic atom, in place of −0.0055.", "In its projected form, r²SCAN sees the spin density only along the direction that is being tested, so a tilt of the spins away from that direction has no exchange field.", "The finest k-mesh has 360 points, with a smearing of 0.05 eV. The directions are compared by their free energies at that smearing. The PAW data and the cutoff, of 627 eV, are the defaults of the DFT code."]}, "run_times": {"this_property": ["r²SCAN single point (10 atoms, 45 k-points, spin-polarised): 13 s on 4 vCPUs (Intel Xeon).", "NumPy and SciPy, dipolar sum over the spin density: 8 s on 4 vCPUs (Intel Xeon).", "r²SCAN single point with force-theorem magnetic anisotropy, continued from the converged state (10 atoms, 45 k-points, 360-point k-mesh for the non-self-consistent bands, spin-polarised): 86 s on 4 vCPUs (Intel Xeon).", "Together these used 7.1 vCPU-minutes."]}}